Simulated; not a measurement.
{"material": "amorphous Si₃₇B₃₅H₂₈ at 2.081 g/cm³", "family": "covalent amorphous films", "design": {"base": "Si", "second": "H", "second_percent": 28, "third": "B", "third_percent": 35, "fourth": null, "fourth_percent": 0, "packing": 96}, "nominal_atomic_percent": {"B": 35.0, "H": 28.0, "Si": 37.0}, "method": "One cell of this glass, which learned potentials quenched from the melt and DFT then relaxed. One cell's values scatter about the glass's. Springs hindered gas molecules from forming while it was hot, and where there is Si they also hinder any O from bonding to C or H. The density is an input. So fast a quench leaves far more dangling bonds than a real film has, and the composition may really crystallise or unmix. VASP then calculated the cells in r²SCAN+rVV10 at one k-point, without spin. A cell counts as relaxed if no force is over 0.15 eV/Å. A learned potential proposes how the ions follow a strain or a field, and directions in which it slides are pinned. That can leave one cell's modulus a fifth too high. The moduli are Voigt's averages, an upper bound. Neighbours are counted within 0.4 Å of the sum of their covalent radii but not across four-membered rings, and their means are over the atoms other than hydrogen. The mean bond length averages each kind of bond's median, and leaves out bonds to hydrogen. The formation energy is from the elements' crystals and molecules, whose runs had their own cutoff and k-meshes, with no correction. The electrons' responses are plain r²SCAN's. The spectrum is of independent electrons on a finer mesh, with the empty bands raised by HSE06's shift. The index is at 633 nm, from ε∞ in a finite field, with that spectrum's dispersion. A defect's absorption can pull a cell's index below √ε∞.", "check_against_measurements": {"summary": "Against measurements on deposited films, at their measured densities, this method's mean error, and its root-mean-square error in a change, were: Young's modulus 15% high and 31% (9 cases, and 4 with no value); index 31% high and 76% (10 cases, and 7 with no value); dielectric constant κ 4% low and 23% (13 cases, and 1 with no value). Over amorphous materials of all sorts, they were 1% high and 2% for 50 bond lengths, and 1% high and 13% for 53 coordination numbers. The index did no better than predicting no change. No formation energy or thermal conductivity was compared.", "properties": {"Young's modulus": {"bar": "missed, with an error in a change of 31%, against a bar of 22% and 143% for predicting no change", "least_change_taken_as_resolved": "37%"}, "dielectric constant κ": {"bar": "missed, with an error in a change of 23%, against a bar of 15% and 40% for predicting no change", "least_change_taken_as_resolved": "27%"}, "mean bond length": {"bar": "missed, with an error in a change of 2.7% among films, against a bar of 2% and 22% for predicting no change", "least_change_taken_as_resolved": "4%"}, "mean coordination number": {"bar": "missed, with an error in a change of 13% (15% among films), against a bar of 10% and 69% for predicting no change", "least_change_taken_as_resolved": "17%"}}, "failed": {"refractive index": "an error in a change of 76%, against a bar of 3.5% and 18% for predicting no change"}}, "atoms_in_the_cell": {"B": 43, "H": 35, "Si": 45}, "density_g_per_cm3": 2.081, "youngs_modulus_gpa": 100.492, "mean_coordination": 5.034, "mean_bond_length_angstrom": 2.019, "formation_energy_ev_per_atom": 0.156, "pressure_gpa": 2.821, "bulk_modulus_gpa": 69.691, "shear_modulus_gpa": 39.888, "hse06_gap_between_levels_at_gamma_ev": 0.499, "failures": ["It gave no response to a field. Its ε∞ was very uneven or far too large, as a level in the gap can make it, and is left out."], "structure_from_the_learned_potential": {"cubic_cell_side_angstrom": 11.207, "positions_angstrom": {"B": [[2.072, 5.084, 4.24], [3.57, 7.742, 0.648], [3.059, 6.53, 10.728], [11.094, 10.945, 9.389], [9.469, 10.39, 9.855], [10.271, 0.69, 10.569], [3.382, 4.892, 11.076], [1.056, 9.937, 10.209], [4.273, 4.305, 1.242], [7.326, 1.651, 4.704], [8.451, 0.438, 7.016], [6.11, 8.364, 6.03], [4.833, 5.801, 5.828], [4.386, 5.766, 9.887], [0.292, 8.8, 0.074], [5.3, 7.899, 0.712], [7.733, 1.946, 6.39], [8.778, 2.588, 5.15], [6.25, 5.377, 6.878], [5.896, 4.905, 1.286], [9.989, 0.201, 6.109], [3.223, 6.025, 1.327], [8.833, 1.423, 3.819], [9.593, 11.153, 4.414], [4.449, 7.493, 10.357], [5.94, 6.598, 1.765], [4.772, 7.499, 5.472], [7.15, 0.34, 5.861], [5.12, 4.504, 10.932], [7.85, 0.007, 4.277], [11.003, 0.276, 1.015], [0.986, 4.192, 5.296], [4.677, 5.54, 2.414], [1.463, 5.853, 5.66], [0.747, 0.362, 10.763], [9.48, 1.794, 6.559], [0.997, 10.298, 0.695], [10.146, 1.522, 4.96], [10.785, 9.245, 9.621], [4.359, 7.229, 2.098], [6.311, 6.636, 5.596], [10.711, 9.713, 1.368], [8.608, 10.443, 5.705]], "H": [[9.646, 2.482, 1.114], [0.776, 7.756, 0.337], [2.045, 6.75, 10.167], [0.12, 0.182, 8.326], [6.05, 5.854, 8.024], [11.151, 1.06, 1.89], [6.924, 6.314, 4.631], [2.844, 8.651, 0.778], [1.547, 1.21, 10.644], [2.075, 9.626, 9.71], [6.072, 11.159, 6.184], [4.078, 2.937, 6.132], [10.14, 2.351, 7.378], [7.446, 9.002, 2.46], [10.676, 9.233, 2.45], [6.161, 2.051, 9.739], [8.859, 3.758, 4.959], [7.405, 4.641, 3.574], [10.946, 10.883, 6.557], [5.54, 3.563, 10.352], [11.202, 1.95, 4.644], [8.286, 2.892, 10.188], [6.95, 6.934, 2.417], [9.875, 1.772, 10.307], [10.94, 4.149, 5.064], [1.676, 1.933, 8.525], [10.268, 10.447, 3.756], [2.071, 10.396, 1.342], [6.64, 9.05, 5.218], [1.322, 3.275, 5.972], [5.88, 8.937, 0.736], [4.492, 3.385, 4.179], [0.178, 6.338, 10.289], [2.057, 4.253, 8.206], [6.383, 2.159, 4.176]], "Si": [[9.441, 8.637, 11.154], [1.467, 11.174, 4.53], [6.768, 3.424, 7.347], [9.687, 6.898, 4.589], [9.097, 10.847, 0.64], [0.77, 7.067, 4.12], [2.28, 8.788, 7.254], [4.128, 4.823, 4.224], [4.04, 8.279, 3.777], [11.062, 8.331, 7.846], [3.688, 0.094, 1.054], [6.219, 6.345, 10.865], [8.148, 3.929, 9.138], [6.336, 0.62, 10.064], [7.877, 10.714, 8.682], [1.858, 3.574, 11.113], [1.08, 3.545, 3.323], [9.23, 8.514, 6.236], [4.604, 10.403, 3.087], [8.455, 6.033, 10.173], [8.51, 2.171, 2.017], [10.548, 6.394, 9.066], [8.833, 7.214, 2.411], [0.105, 4.312, 1.338], [3.205, 1.192, 8.381], [4.228, 5.21, 7.956], [10.266, 4.253, 8.172], [10.756, 5.453, 6.197], [6.325, 9.051, 7.932], [2.681, 11.08, 6.524], [4.257, 8.902, 8.938], [1.529, 5.83, 2.31], [3.994, 0.689, 4.758], [1.079, 3.394, 8.94], [4.16, 10.969, 9.985], [2.471, 1.716, 3.353], [2.013, 8.914, 4.651], [7.096, 0.619, 1.064], [3.041, 6.659, 6.582], [7.507, 4.2, 2.166], [4.499, 2.941, 7.562], [7.483, 7.192, 7.223], [9.23, 5.354, 1.102], [6.871, 10.349, 2.816], [3.386, 2.396, 1.308]]}}, "structure_relaxed_by_dft": {"cubic_cell_side_angstrom": 11.207, "positions_angstrom": {"B": [[2.116, 5.166, 4.223], [3.561, 7.814, 0.627], [3.035, 6.596, 10.714], [11.14, 10.802, 9.506], [9.441, 10.313, 9.806], [10.239, 0.567, 10.626], [3.339, 4.94, 11.054], [0.983, 9.72, 10.424], [4.246, 4.352, 1.227], [7.389, 1.674, 4.633], [8.495, 0.512, 6.973], [6.156, 8.43, 5.962], [4.904, 5.853, 5.773], [4.375, 5.807, 9.888], [0.061, 8.607, 0.197], [5.297, 7.938, 0.714], [7.747, 2.0, 6.324], [8.81, 2.647, 5.083], [6.261, 5.412, 6.87], [5.876, 4.936, 1.274], [10.06, 0.294, 6.118], [3.196, 6.075, 1.29], [8.908, 1.465, 3.765], [9.713, 0.013, 4.408], [4.444, 7.54, 10.349], [5.92, 6.632, 1.757], [4.813, 7.54, 5.423], [7.225, 0.372, 5.794], [5.078, 4.53, 10.914], [7.97, 0.038, 4.236], [10.791, 0.11, 1.116], [1.069, 4.24, 5.301], [4.657, 5.577, 2.381], [1.49, 5.921, 5.658], [0.695, 0.158, 10.979], [9.495, 1.883, 6.511], [0.771, 10.047, 0.946], [10.206, 1.606, 4.935], [10.73, 9.108, 9.676], [4.321, 7.26, 2.064], [6.367, 6.703, 5.581], [10.381, 9.558, 1.418], [8.709, 10.499, 5.683]], "H": [[9.511, 2.458, 0.935], [0.506, 7.542, 0.503], [2.047, 6.841, 10.109], [0.266, 0.033, 8.455], [6.097, 5.885, 8.02], [10.879, 0.889, 2.006], [7.006, 6.374, 4.627], [2.881, 8.768, 0.737], [1.534, 0.998, 10.934], [2.028, 9.369, 9.985], [6.159, 11.152, 6.112], [4.04, 2.991, 6.099], [10.156, 2.449, 7.33], [7.534, 8.945, 2.495], [10.187, 9.105, 2.509], [6.217, 2.108, 9.784], [8.868, 3.824, 4.886], [7.363, 4.651, 3.581], [11.018, 11.02, 6.618], [5.448, 3.559, 10.332], [0.074, 2.032, 4.664], [8.329, 2.821, 10.123], [6.871, 6.962, 2.451], [9.91, 1.667, 10.325], [11.031, 4.17, 5.018], [1.663, 1.898, 8.506], [10.435, 10.525, 3.771], [1.658, 9.956, 1.743], [6.715, 9.101, 5.14], [1.421, 3.344, 6.01], [5.874, 8.983, 0.757], [4.437, 3.422, 4.154], [0.321, 6.273, 10.244], [2.029, 4.262, 8.197], [6.432, 2.147, 4.082]], "Si": [[9.223, 8.504, 11.049], [1.535, 0.006, 4.462], [6.767, 3.444, 7.316], [9.67, 6.854, 4.626], [8.899, 10.711, 0.549], [0.732, 7.103, 4.093], [2.265, 8.841, 7.252], [4.152, 4.885, 4.203], [4.029, 8.298, 3.737], [11.099, 8.253, 7.854], [4.46, 0.356, 1.001], [6.211, 6.35, 10.868], [8.152, 3.913, 9.128], [6.346, 0.644, 9.932], [7.911, 10.735, 8.593], [1.842, 3.554, 11.106], [1.133, 3.568, 3.341], [9.285, 8.542, 6.229], [4.7, 10.401, 3.105], [8.468, 6.025, 10.178], [8.483, 2.201, 1.966], [10.646, 6.295, 9.059], [8.859, 7.192, 2.444], [0.093, 4.259, 1.374], [3.201, 1.255, 8.326], [4.248, 5.302, 7.96], [10.25, 4.193, 8.122], [10.793, 5.467, 6.203], [6.29, 9.11, 7.875], [2.705, 11.1, 6.458], [4.248, 8.957, 8.947], [1.5, 5.844, 2.279], [4.101, 0.714, 4.75], [1.056, 3.398, 8.936], [4.131, 11.05, 9.944], [2.553, 1.711, 3.308], [1.992, 8.957, 4.558], [6.99, 0.668, 1.053], [3.093, 6.724, 6.559], [7.478, 4.222, 2.165], [4.47, 3.038, 7.525], [7.49, 7.272, 7.226], [9.247, 5.34, 1.12], [6.969, 10.295, 2.861], [3.44, 2.454, 1.293]]}}, "run_times": ["melt and quenches on learned NEPs in LAMMPS, and an anneal on PET-MAD-S 1.6, 6 runs (123 to 124 atoms): 3,327 to 12,253 s each on 4 vCPUs (AMD EPYC, Intel Xeon).", "r²SCAN+rVV10 relaxation in VASP, 6 runs (123 to 124 atoms): 382 to 708 s each on 16 vCPUs (AMD EPYC, Intel Xeon).", "r²SCAN response to a field in VASP, 4 runs (123 to 124 atoms): 890 to 1,512 s each on 16 vCPUs (AMD EPYC, Intel Xeon).", "r²SCAN+rVV10 force constants in VASP, 3 runs (123 to 124 atoms): 421 to 599 s each on 16 vCPUs (AMD EPYC, Intel Xeon).", "r²SCAN+rVV10 elastic constants in VASP, 6 runs (123 to 124 atoms): 667 to 4,005 s each on 16 vCPUs (AMD EPYC).", "HSE06 levels in VASP, 4 runs (123 to 124 atoms): 74 to 81 s each on 16 vCPUs (AMD EPYC).", "r²SCAN optical spectrum in VASP, 4 runs (123 to 124 atoms): 246 to 402 s each on 16 vCPUs (AMD EPYC).", "r²SCAN+rVV10 force constants in VASP, with no result: 348 s on 16 vCPUs (AMD EPYC)."]}